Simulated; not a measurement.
{"formula": "TaMn2Pt9", "space_group": "P4/mmm", "property": "relaxed structure and formation energy", "method": {"name": "r²SCAN", "program": "our DFT code", "known_error": "On magnetic metals in our tests, it missed measured formation enthalpies by 0.08 eV per atom and volumes by 2% on average. Its competing phases and elements may have used any of our builds. Put on one zero, their energies agreed within 0.13 meV per atom in nine of ten, but about one magnetic run in fifty ended in another state."}, "notes": ["A learned potential took the relaxation's first steps, and DFT finished it. No distortion of lower symmetry was looked for, except any that an order of spins or orbitals brings, so the crystal may be unstable against one.", "The values with spin–orbit coupling rest on a further run, with no atom moved and the spins started along c. All the others leave it out. In our tests on six compounds, our DFT code and VASP differed by 0.01 eV per atom on average in the coupling's effect on the formation energy.", "The hull is built from a list of measured and predicted phases of these elements, in the same method. Most of those were relaxed by a learned potential and then loosely by DFT, which in a few left the potential's cell as it was.", "In our tests the cohesive energies of 22 transition metals missed by 0.4 eV per atom on average, and a compound carries its elements' errors in proportion.", "The states at the Fermi level are averaged over about 0.1 eV.", "A label such as Pt1 counts that element's sites, in the structure's order.", "The formation energy is relative to bcc Ta, antiferromagnetic δ-Mn (lower in r²SCAN than its usual form) and fcc Pt.", "Our list of phases has no other structure of this formula, so none was compared.", "r²SCAN can give a metal moments that are too large, or that the real one lacks, and can choose the wrong order."], "caution": "Some of these results are doubtful; see the notes after them.", "structure": {"cell": {"a": 3.936, "c": 11.784}, "sites": [["Ta", "1a", 0, 0, 0], ["Mn", "2g", 0, 0, 0.3386], ["Pt", "1c", 0.5, 0.5, 0], ["Pt", "2e", 0, 0.5, 0.5], ["Pt", "2h", 0.5, 0.5, 0.3326], ["Pt", "4i", 0, 0.5, 0.1648]], "relaxed_in": "r²SCAN", "before_relaxation": {"source": "a calculated one from the Alexandria database", "space_group": "P4/mmm", "cell": {"a": 3.959, "c": 11.861}, "sites": [["Ta", "1a", 0, 0, 0], ["Mn", "2g", 0, 0, 0.3389], ["Pt", "1c", 0.5, 0.5, 0], ["Pt", "2e", 0, 0.5, 0.5], ["Pt", "2h", 0.5, 0.5, 0.3331], ["Pt", "4i", 0, 0.5, 0.1655]]}}, "values": {"formation_energy_eV_per_atom": -0.619, "energy_above_hull_meV_per_atom": 16, "cohesive_energy_eV_per_atom": 6.08, "band_gap_eV": 0.0, "states_at_fermi_level_per_eV_per_atom": 0.71, "unenhanced_sommerfeld_coefficient_mJ_per_K2_per_mol_of_atoms": 1.67, "density_g_per_cm3": 18.61, "volume_Å3_per_atom": 15.22, "magnetic_order": "ferromagnetic", "kind_of_order_is_decided_in_this_method": false, "net_moment_μB_per_formula_unit": 9.83, "formation_energy_with_spin_orbit_eV_per_atom": -0.597, "band_gap_with_spin_orbit_eV": 0.0, "states_at_fermi_level_with_spin_orbit_per_eV_per_atom": 0.73, "dimensions_of_bonding": 3, "is_polar": false, "nearest_neighbours_Å": {"Mn–Pt": 2.74, "Pt–Pt": 2.77, "Ta–Pt": 2.77}, "neighbours": {"Ta": "12 Pt (8 at 2.77 and 4 at 2.78 Å) [cuboctahedron]", "Mn": "12 Pt (4 at 2.74, 4 at 2.78 and 4 at 2.84 Å) [cuboctahedron]", "Pt1": "8 Pt at 2.77 Å and 4 Ta at 2.78 Å [cuboctahedron]", "Pt2": "4 Mn at 2.74 Å and 8 Pt (4 at 2.78 and 4 at 2.79 Å) [cuboctahedron]", "Pt3": "4 Mn at 2.78 Å and 8 Pt at 2.79 Å [cuboctahedron]", "Pt4": "2 Ta at 2.77 Å, 8 Pt (2 at 2.77, 4 at 2.78 and 2 at 2.79 Å) and 2 Mn at 2.84 Å [cuboctahedron]"}, "shortest_distances_of_other_pairs_Å": {"Mn–Mn": 3.8, "Ta–Ta": 3.94, "Ta–Mn": 3.99}, "lowest_mixture_of_other_formulas": [{"formula": "TaMnPt6", "space_group": "P4/mmm", "share_of_atoms": 0.667, "formation_energy_eV_per_atom": -0.695, "structure_is_by_analogy": true}, {"formula": "MnPt3", "space_group": "Pm-3m", "share_of_atoms": 0.333, "formation_energy_eV_per_atom": -0.515, "structure_is_from": "the Materials Project"}], "energy_above_that_mixture_meV_per_atom": 16}, "notes_on_the_results": {"notes": ["The relaxed crystal is itself among the listed phases, one from Alexandria.", "The magnetic order is undecided, since the lowest states are too close to rank with confidence."]}, "run_times": {"relaxation_and_ground_state": ["The learned potential PET-OMat, first guess at the structure, which DFT may not use (12 atoms): 9 s on 4 vCPUs (AMD EPYC).", "Our DFT code, r²SCAN single point, 19 runs (spin-polarised): from 8 s (12 atoms, 50 k-points) to 2.3 min (24 atoms, 128 k-points, light settings) on 4 vCPUs, summing to 16 min.", "Our DFT code, r²SCAN single point, 2 runs (24 atoms, 324 k-points, spin-polarised): 51 to 56 s each on 16 vCPUs (AMD EPYC).", "Our DFT code, r²SCAN relaxation (12 atoms, 196 k-points, spin-polarised, 5 steps): 17 s on 16 vCPUs (AMD EPYC).", "Our DFT code, r²SCAN single point with band energies (12 atoms, 648 k-points, bands at 126 k-points, spin-polarised): 29 s on 16 vCPUs (Intel Xeon).", "Our DFT code, r²SCAN single point with density of states (12 atoms, 128 k-points, 1,024-point k-mesh for the density of states, spin-polarised): 77 s on 4 vCPUs (Intel Xeon).", "Our DFT code, r²SCAN+SOC single point with density of states (12 atoms, 128 k-points, 1,024-point k-mesh for the density of states): 50 s on 16 vCPUs (AMD EPYC).", "Together these used 2.1 vCPU-hours."]}}